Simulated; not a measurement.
{"formula": "Ba2NdMoO6", "space_group": "C2/m", "property": "phonon spectrum", "method": {"name": "harmonic phonons by finite displacements in r²SCAN+U", "program": "Our DFT code for the forces and phonopy 4.13 for the interpolation, with our own scripts for the force constants and sums", "known_error": "In our tests of r²SCAN, 11 of 136 crystals with a measured structure had an imaginary mode, and in 7 crystals whose lowest mode was at 20i to 73i cm⁻¹, VASP's lay within 9 cm⁻¹ of it."}, "notes": ["The force constants are from frozen waves at 6 distinct wavevectors, on a superlattice that is at least 11 Å across.", "The LO–TO splitting is from Born charges and ε∞ found by perturbation theory in our DFT code with PBEsol+U, on the crystal as relaxed in PBEsol+U, with a U of 4.38 eV on Mo, so the longitudinal modes and the highest frequency are less sure than the rest.", "The zone's boundary is listed only where a wave doubles the cell.", "The dispersion's lines are in the reciprocal axes of the conventional cell, and run from Γ up to the wave that doubles the primitive cell. A point with * is interpolated, which is least sure for the lowest branches, and can make a real mode imaginary. At ζ = 0 the longitudinal modes have their shift for that direction. A mode with * that lies below the lowest calculated one may be the interpolation's own error.", "A negative frequency is an imaginary one.", "Wavevectors q are in the reciprocal axes of the conventional cell. After ≡ comes the shortest equivalent one.", "Our tests of these vibrations against measurement had no crystal with a partly filled 4f shell in the core.", "The remaining notes are on the crystal's structure and ground state.", "A measured crystal that otherwise matches it is reported with a distortion to a lower symmetry, which the calculated one lacks.", "Nd is calculated as trivalent, with its 4f electrons held in the core, so their moment and levels are left out. Its PAW file is pslibrary's, regenerated with an added f projector that was set by agreement with VASP.", "The gap in r²SCAN+U may be too narrow, but a U on Mo or W can also open a gap in a crystal that is really a metal.", "r²SCAN+U can choose the wrong magnetic order, or give one to a crystal that really has none.", "A U can give moments to a compound with one d electron that really has none, as it does the metal SrVO₃, and VO₂, whose ions really pair.", "With a U, an order of the d orbitals can distort a crystal far more than it really does."], "caution": "Some of these results are doubtful; see the notes after them.", "values": {"has_imaginary_modes": true, "most_imaginary_frequency_cm-1": -22, "most_imaginary_at": "Γ", "highest_frequency_cm-1": 780, "optical_frequencies_at_gamma_cm-1": [-22, 55, 91, 103, 104, 105, 106, 123, 147, 163, 173, 178, 194, 217, 231, 310, 318, 319, 323, 324, 343, 471, 480, 518, 533, 558, 780], "frequencies_at_zone_boundary_cm-1": {"q = (1/2, 1/2, 1/2)": [48, 65, 68, 75, 79, 82, 108, 138, 138, 150, 150, 163, 173, 184, 188, 198, 255, 263, 292, 317, 323, 331, 360, 400, 502, 518, 529, 534, 714, 752], "q = (1, 0, 0) ≡ (0, 1, 0)": [49, 54, 66, 73, 77, 97, 111, 115, 120, 142, 164, 171, 175, 196, 196, 201, 222, 236, 272, 302, 333, 348, 364, 421, 468, 473, 509, 531, 671, 767], "q = (0, 0, 1/2)": [50, 63, 69, 74, 78, 95, 104, 115, 115, 118, 169, 176, 177, 196, 200, 204, 209, 259, 278, 285, 340, 353, 369, 411, 467, 475, 523, 542, 664, 770], "q = (1/2, 1/2, 0)": [57, 70, 70, 76, 80, 82, 115, 129, 142, 146, 147, 169, 179, 188, 195, 205, 233, 250, 286, 299, 324, 331, 368, 403, 498, 515, 529, 535, 720, 756], "q = (1, 0, 1/2)": [61, 63, 71, 74, 78, 95, 105, 105, 116, 116, 165, 183, 185, 198, 202, 240, 254, 256, 279, 289, 339, 343, 386, 400, 467, 468, 535, 562, 682, 763]}, "dispersion_cm-1": {"(ζ, 0, 0)": {"ζ = 0": [-22, 0, 0, 0, 55, 101, 103, 105, 106, 116, 123, 162, 173, 178, 193, 201, 231, 242, 315, 318, 323, 324, 343, 368, 480, 482, 533, 558, 687, 780], "ζ = 1/2*": [60, 60, 70, 71, 84, 89, 121, 128, 137, 143, 147, 159, 169, 197, 201, 211, 238, 246, 292, 305, 313, 319, 390, 394, 488, 497, 525, 550, 721, 765], "ζ = 1": [49, 54, 66, 73, 77, 97, 111, 115, 120, 142, 164, 171, 175, 196, 196, 201, 222, 236, 272, 302, 333, 348, 364, 421, 468, 473, 509, 531, 671, 767]}, "(0, ζ, 0)": {"ζ = 0": [-22, 0, 0, 0, 55, 91, 103, 104, 105, 106, 132, 147, 163, 178, 194, 217, 231, 246, 310, 318, 319, 323, 343, 381, 471, 518, 533, 558, 643, 780], "ζ = 1/2*": [37, 44, 70, 80, 89, 95, 99, 102, 109, 124, 148, 158, 173, 173, 189, 211, 218, 237, 287, 307, 335, 345, 345, 400, 469, 513, 514, 538, 663, 769], "ζ = 1": [49, 54, 66, 73, 77, 97, 111, 115, 120, 142, 164, 171, 175, 196, 196, 201, 222, 236, 272, 302, 333, 348, 364, 421, 468, 473, 509, 531, 671, 767]}, "(0, 0, ζ)": {"ζ = 0": [-22, 0, 0, 0, 55, 92, 103, 105, 106, 116, 123, 154, 173, 178, 190, 212, 231, 233, 310, 318, 323, 324, 343, 375, 480, 515, 533, 558, 642, 780], "ζ = 1/12*": [-23, 17, 26, 34, 66, 93, 102, 104, 107, 118, 123, 155, 173, 175, 194, 214, 228, 230, 305, 314, 327, 327, 346, 377, 480, 514, 531, 555, 645, 779], "ζ = 1/4*": [21, 46, 58, 87, 88, 94, 95, 100, 118, 129, 140, 159, 175, 175, 188, 211, 225, 236, 289, 298, 337, 342, 358, 391, 477, 500, 520, 545, 661, 775], "ζ = 1/2": [50, 63, 69, 74, 78, 95, 104, 115, 115, 118, 169, 176, 177, 196, 200, 204, 209, 259, 278, 285, 340, 353, 369, 411, 467, 475, 523, 542, 664, 770]}}, "density_of_states": {"bin_width_cm-1": 40, "percent_of_modes": [1, 14, 11, 11, 12, 7, 4, 8, 6, 5, 1, 2, 6, 5, 0, 0, 1, 2, 1, 3], "percent_imaginary": "<0.1"}, "mean_frequency_cm-1": null, "zero_point_energy_meV_per_atom": null, "vibrational_entropy_J_per_K_mol_atoms": null, "isochoric_heat_capacity_J_per_K_mol_atoms": null}, "structure": {"cell": {"a": 8.408, "b": 8.701, "c": 5.994, "beta": 134.44}, "sites": [["Ba", "4g", 0, 0.2523, 0], ["Nd", "2c", 0, 0, 0.5], ["Mo", "2d", 0, 0.5, 0.5], ["O", "4h", 0, 0.2675, 0.5], ["O", "4i", 0.2328, 0, 0.4121], ["O", "4i", 0.3131, 0, 0.037]], "relaxed_in": "r²SCAN+U (U = 2.7 eV on Mo)", "starting_structure": "a calculated one from the Materials Project"}, "ground_state": {"method": "r²SCAN+U", "program": "our DFT code", "energy_above_hull_meV_per_atom": 5, "magnetic_order_without_4f_moments": "antiferromagnetic"}, "notes_on_the_results": {"notes": ["There are imaginary modes at 1 of the 6 wavevectors that were calculated. The lowest calculated mode is 22i cm⁻¹ at Γ. It has 86% of its kinetic energy on O and 14% on Ba. O moves furthest. So the crystal would probably distort at 0 K, unless zero-point motion prevents it. Heat can make such a structure stable, which harmonic phonons can't show.", "The optical frequencies at Γ are without the shift of the longitudinal modes, which takes none above the highest.", "The sums over the modes don't count as values, since they need every mode to be real. With every imaginary mode taken as a real one of the same size, the sums over the zone give a mean frequency of 267 cm⁻¹, a zero-point energy of 49.7 meV per atom, and at 298 K an entropy of 27.4 and a heat capacity of 21.0 J/(K·mol of atoms). The lowest gap in the spectrum runs from 266 to 272 cm⁻¹.", "The forces are those of its calculated antiferromagnetic order at 0 K.", "Its d or f orbitals are ordered, and how its modes split depends on which of their states the search found.", "The remaining notes are on the crystal's structure and ground state.", "The crystal's relaxation began in space group I4/m with 10 atoms in the primitive cell, and didn't keep that symmetry."]}, "run_times": {"this_property": ["Our DFT code, r²SCAN+U single point, 92 runs (spin-polarised): from 37 s (20 atoms, 192 k-points) to 6.2 min (40 atoms, 96 k-points) on 16 vCPUs (AMD EPYC), summing to 4.4 h.", "Our DFT code, PBEsol+U single point, 4 runs (20 atoms, spin-polarised): from 9 s (18 k-points, light settings) to 41 s (32 k-points) on 4 vCPUs (AMD EPYC), summing to 76 s.", "Our DFT code, PBEsol+U single point, 2 runs (20 atoms, 144 k-points, spin-polarised): 19 to 21 s each on 16 vCPUs (AMD EPYC).", "Our DFT code, PBEsol+U search for the lowest filling of the orbitals, 2 runs (20 atoms, 8 k-points, spin-polarised, light settings): 13 to 63 s each on 4 vCPUs (AMD EPYC).", "Our DFT code, PBEsol+U relaxation (20 atoms, 72 k-points, spin-polarised, 10 steps): 94 s on 16 vCPUs (AMD EPYC).", "Our DFT code, PBEsol+U single point with band energies, 2 runs (20 atoms, 144 k-points, spin-polarised): 27 s (bands at 42 k-points) and 49 s (bands at 150 k-points) on 16 vCPUs (AMD EPYC).", "Our DFT code, PBEsol+U DFPT permittivity and Born charges with their ground state (20 atoms, 72 k-points, 288-point k-mesh for the field's response in a reduced basis, spin-polarised): 8.1 min on 16 vCPUs (AMD EPYC).", "phonopy, phonon spectrum and thermal properties from given force constants (10 atoms): 6 s on 4 vCPUs (AMD EPYC).", "phonopy, phonon density of states from given force constants (10 atoms): 3 s on 4 vCPUs (AMD EPYC).", "phonopy, phonon dispersion from given force constants (10 atoms): 2 s on 4 vCPUs (AMD EPYC).", "Together these used 74 vCPU-hours."]}}